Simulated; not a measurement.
{"formula": "BaVN2", "space_group": "Cmce", "property": "electronic permittivity and Born charges", "method": {"name": "HSE06 perturbation theory, with the ions held, on the structure from r²SCAN", "program": "dft", "known_error": "In our tests of HSE06 on 19 crystals without moments, the electronic permittivity was typically 2% from the measured one, and at worst 35% too low."}, "notes": ["The indices and the reflectance, at normal incidence, hold well below the gap and above the vibrations, and the polarisability is by Clausius and Mossotti's relation. A single permittivity is a mean over directions, and the single index and the reflectance follow from the mean electronic permittivity. The principal indices are listed lowest first, and the birefringence is their spread.", "Tensors have x along a and y in the plane of a and b, and a Born tensor is that of the atom at its site's listed position, with a row for each direction of the field. An element's sites are numbered in the structure's order.", "The structure's stability wasn't tested in HSE06."], "caution": "Some of these results are doubtful; see the notes after them.", "values": {"electronic_permittivity": 8.31, "refractive_index": 2.88, "principal_refractive_indices": [2.531, 2.87, 3.208], "birefringence": 0.677, "reflectance_below_the_gap": 0.235, "electronic_polarisability_Å3_per_formula_unit": 11.2, "electronic_permittivity_tensor": [[8.24, 0, 0], [0, 6.41, 0], [0, 0, 10.3]], "born_charges_e": [{"site": "Ba", "mean": 2.97, "tensor": [[2.62, 0, 0], [0, 3.09, -0.15], [0, -0.04, 3.19]]}, {"site": "V", "mean": 2.03, "tensor": [[4.61, 0, 0], [0, 0.79, 0.39], [0, 0.93, 0.69]]}, {"site": "N1", "mean": -3.08, "tensor": [[-5.09, 0, -1.84], [0, -1.47, 0], [-2.42, 0, -2.68]]}, {"site": "N2", "mean": -1.92, "tensor": [[-2.13, 0, 0], [0, -2.41, 0.82], [0, 0.83, -1.2]]}]}, "structure": {"cell": {"a": 5.785, "b": 11.855, "c": 7.709}, "sites": [["Ba", "8f", 0, 0.1692, 0.0701], ["V", "8f", 0, 0.0549, 0.642], ["N", "8e", 0.25, 0.3838, 0.25], ["N", "8f", 0, 0.1032, 0.412]], "relaxed_in": "r²SCAN", "starting_structure": "a calculated one from the Materials Project"}, "ground_state": {"method": "r²SCAN", "program": "dft", "energy_above_hull_meV_per_atom": 25, "magnetic_order": "none"}, "notes_on_the_results": {"notes": ["Where the gap without exact exchange is narrow or closed, as it is here, HSE06's electronic permittivity can be far off.", "The remaining notes are on the crystal's structure and ground state.", "In r²SCAN, a gap as narrow as this crystal's is often half the real one, or less."]}, "run_times": {"this_property": ["HSE06 single point (16 atoms, 36 k-points): 24 s on 16 vCPUs (Intel Xeon).", "HSE06 DFPT permittivity and Born charges with their ground state (16 atoms, 36 k-points, further k-points of its own for the field's response): 87 s on 32 vCPUs (Intel Xeon).", "Together these used 53 vCPU-minutes."]}}